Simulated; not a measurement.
{"material": "amorphous SiO₂/largely crystalline HfO₂ with an oxide layer of 50% B and 50% Ca, at 10.9×10¹⁴ cations/cm²", "family": "thinner and thicker dipole layers between amorphous silica and largely crystalline hafnia", "design": {"dopant": "B", "codopant": "Ca", "share": 50, "cations": 12}, "added_cations_1e14_per_cm2": {"B": 5.44, "Ca": 5.44}, "method": "Learned potentials made this structure. NEP89 quenched the two films, and PET-MAD relaxed them, and then, with every mass set to 25 u, melted the middle of the stack at 5000 K, held it at 3200 K for 4.5 ps, cooled it to 1400 K in 9 ps and then to 100 K, and relaxed it. r²SCAN at 500 eV (PAW, Γ point, dipole correction) then relaxed it for up to 12 steps, towards 0.12 eV/Å. Atoms tagged 0 stayed where the potentials put them, and those tagged 2 moved as one body. The undoped stacks' and crystalline oxides' values were calculated beforehand in the DFT code, with the same PAW files. A threshold shift is the vacuum step of a blank, which is the same stack with a layer of HfO₂, less this stack's. The blank's layer has as many cations as this one. What HSE06 adds to the blank is taken from a blank with eight. No cell was tested for whether bonds still join the silica to the hafnia.", "check_against_measurements": "At this dose the method failed its check. With La, Al and Y, mean shifts from the blank were 0.37 V off, where predicting no shift gives 0.29, though the three came out in the measured order. From the stack with no layer, which wasn't the check's zero, they were 0.20 V off. The measured values were interpolated or scaled from other doses, and the other elements and quantities are unchecked at this one. No measured shift was compared for B. No measured shift was compared for Ca.", "limits": "There is no silicon channel, gate metal or fixed charge, and the layer was put at the interface by hand. The potentials have no explicit long-range electrostatics. PET-MAD's energies favour large dipoles more than r²SCAN's do, so it probably exaggerates differences between layers. The slab's free faces can set its gap. The melt's height is fixed by an assumed volume for each oxide, which the added thickness mostly repeats.", "note": "This is one small glass. Its step scatters from glass to glass by 0.6 to 1.2 V, depending on the layer, so only the mean of many is a prediction. A state's shares are as the DFT code divides it among the atoms, and another division would give other shares.", "zero_of_the_shifts": "The blank only adds HfO₂ to HfO₂, which should shift nothing, yet its vacuum step lies 0.41 ± 0.05 V from that of the stack with no layer, for an unknown cause. So the zero of these shifts is unsure by about that much, and those from the blank were mostly more negative than the measured ones.", "threshold_shift_of_all_cells_V": {"mean": -0.853, "standard_error": 0.074, "cells": 128, "mean_from_the_stack_with_no_layer": -0.443}, "r2SCAN": {"vacuum_step_hafnia_less_silica_eV": -2.245, "slab_gap_eV": 3.433, "highest_filled_state_shares": {"O": 0.94, "Si": 0.04, "Hf": 0.0, "Ca": 0.02, "B": 0.0}, "lowest_empty_state_shares": {"O": 0.4, "Si": 0.0, "Hf": 0.6, "Ca": 0.0, "B": 0.0}, "threshold_shift_V": 0.469, "largest_force_left_eV_per_angstrom": 0.092, "dopants": {"B": {"effective_coordination_number": 2.9, "oxygen_bond_angstrom": 1.377, "share_of_its_oxygens_on_Si": 0.07, "share_of_its_oxygens_on_Hf": 0.6}, "Ca": {"effective_coordination_number": 4.98, "oxygen_bond_angstrom": 2.335, "share_of_its_oxygens_on_Si": 0.4, "share_of_its_oxygens_on_Hf": 0.52}}, "Si_O_Si_bridges": 46, "oxygens_on_one_Si": 5, "O_O_bonds": 0}, "structure_from_the_learned_potentials": {"cell_angstrom": [10.5, 10.5, 29.0], "elements": "O Si O Si O O O O O O Si O Si O O O O Si O Si O O O Si O O Si O O O O Si Si Si O O Si O Si O O O O O O O Si Si Si O Si O Si Si O Si O O O O Si O Si Si O O O O O O Si O O Hf O O O O O O O Hf O O Hf O O Hf Hf Hf Hf O O O O O Hf O O O O O Hf O Hf Hf Hf O Hf O Hf Hf O O O Hf O Hf Hf O O O O Hf O O O O O O Hf O O Hf O O Hf O O Hf Hf O O O O O O Ca B O B O Ca Ca O O Ca B O O O O O O Ca O B Ca B O B", "tags": "100011000101101101011011100110011111000111001110001001111000010000000100112112122211122211122211212112212121122112112112212212222112221121122211111111111111111111111111111", "positions_angstrom": [[2.412, 2.133, 10.4], [8.499, 0.38, 6.26], [6.005, 5.307, 7.852], [9.253, 5.872, 6.795], [8.81, 0.165, 11.396], [6.903, 3.87, 9.83], [2.183, 1.842, 8.041], [8.112, 10.235, 7.703], [0.698, 2.908, 6.121], [6.367, 8.788, 8.837], [9.8, 2.844, 6.968], [10.355, 6.088, 10.198], [0.989, 2.044, 9.281], [5.594, 0.103, 7.234], [4.647, 1.906, 11.422], [6.852, 8.853, 11.366], [1.512, 9.627, 7.71], [6.506, 7.854, 10.147], [10.091, 1.973, 8.304], [9.289, 7.148, 9.638], [6.389, 0.389, 12.61], [7.318, 10.379, 5.248], [6.686, 0.605, 9.87], [5.82, 1.9, 12.561], [2.871, 5.56, 13.984], [7.854, 5.862, 5.963], [1.434, 7.113, 5.946], [0.673, 9.744, 12.182], [2.866, 8.467, 9.711], [1.994, 0.681, 5.68], [9.397, 4.352, 7.334], [2.403, 5.245, 12.499], [10.214, 9.993, 10.9], [3.667, 3.061, 10.768], [0.858, 4.818, 12.261], [5.073, 7.139, 10.412], [5.011, 2.874, 6.045], [5.503, 6.865, 5.745], [4.252, 7.87, 5.753], [7.767, 6.846, 10.16], [2.698, 6.47, 11.447], [0.622, 0.564, 10.051], [9.069, 6.907, 8.059], [4.816, 9.271, 5.037], [9.815, 8.647, 10.039], [4.321, 3.893, 9.552], [7.291, 4.171, 11.421], [2.5, 8.381, 8.101], [2.096, 2.129, 6.436], [8.59, 2.023, 6.238], [3.643, 7.641, 10.952], [5.71, 4.23, 5.464], [5.738, 3.947, 8.729], [10.395, 4.638, 10.945], [8.901, 4.372, 11.468], [7.224, 10.411, 11.292], [0.49, 3.508, 9.97], [1.685, 7.072, 7.565], [0.053, 6.23, 5.827], [9.991, 10.393, 5.954], [1.025, 9.971, 6.179], [6.352, 5.118, 12.266], [6.66, 10.376, 8.416], [6.28, 5.552, 6.251], [3.852, 8.416, 7.22], [5.303, 1.534, 5.163], [3.381, 3.003, 6.011], [5.571, 2.79, 7.59], [1.128, 8.597, 5.351], [5.206, 2.326, 13.995], [5.718, 0.02, 5.611], [2.946, 6.941, 5.26], [0.822, 2.591, 19.628], [8.044, 9.256, 18.544], [6.363, 9.255, 22.143], [4.509, 3.086, 16.469], [1.16, 5.348, 20.315], [6.36, 4.008, 22.144], [8.312, 2.592, 19.804], [8.113, 3.682, 23.955], [8.113, 8.933, 23.956], [4.61, 5.122, 22.438], [0.322, 9.193, 16.169], [1.111, 0.071, 20.239], [9.829, 1.296, 19.901], [9.861, 9.256, 22.14], [1.119, 1.24, 23.903], [8.111, 10.371, 22.43], [1.272, 4.267, 18.618], [2.747, 1.461, 19.772], [7.877, 4.22, 18.679], [9.864, 1.281, 21.949], [4.613, 1.24, 23.902], [2.859, 4.009, 22.145], [4.691, 5.833, 16.342], [2.475, 0.36, 18.051], [4.613, 10.37, 22.431], [3.106, 3.205, 18.839], [1.11, 3.68, 23.963], [1.22, 7.866, 19.716], [6.45, 5.587, 18.282], [6.362, 6.532, 21.953], [2.861, 7.786, 23.535], [8.15, 5.356, 20.334], [2.861, 2.533, 23.53], [4.618, 4.525, 17.897], [9.862, 2.535, 23.531], [4.57, 5.405, 20.158], [0.901, 9.3, 18.293], [1.107, 8.933, 23.957], [1.112, 5.12, 22.437], [9.819, 6.708, 19.823], [8.377, 9.205, 16.326], [2.864, 1.286, 21.943], [8.095, 0.046, 20.31], [2.983, 6.802, 19.892], [4.607, 3.68, 23.959], [6.217, 6.952, 19.81], [3.978, 1.56, 15.424], [9.865, 4.005, 22.144], [8.105, 1.243, 23.9], [2.687, 5.683, 18.106], [1.118, 6.492, 23.907], [1.11, 10.372, 22.43], [8.089, 7.857, 20.11], [2.866, 6.536, 21.95], [2.86, 9.26, 22.148], [9.861, 6.532, 21.953], [8.114, 6.492, 23.908], [9.833, 0.224, 18.214], [6.459, 1.423, 19.695], [6.36, 1.282, 21.944], [4.613, 8.929, 23.956], [6.363, 7.784, 23.535], [8.588, 3.358, 16.907], [9.873, 5.154, 18.426], [9.862, 7.788, 23.532], [4.49, 7.996, 20.0], [2.777, 8.68, 17.398], [6.36, 2.534, 23.528], [8.114, 5.122, 22.435], [4.612, 6.489, 23.912], [6.053, 3.157, 18.787], [4.296, 10.429, 16.565], [6.416, 8.237, 18.21], [9.61, 5.039, 15.494], [3.365, 4.016, 12.025], [0.966, 10.39, 14.289], [3.292, 9.951, 17.328], [3.801, 8.783, 12.128], [9.572, 8.558, 16.02], [4.255, 8.252, 14.481], [2.65, 0.1, 11.274], [8.426, 1.063, 16.376], [7.132, 2.694, 12.139], [6.991, 0.507, 18.042], [2.807, 6.85, 15.784], [9.645, 3.992, 16.311], [9.625, 7.323, 15.43], [0.497, 3.431, 16.567], [3.303, 10.392, 13.792], [9.747, 8.061, 18.27], [7.473, 6.195, 15.268], [4.585, 0.704, 20.118], [5.288, 4.912, 14.212], [10.219, 1.642, 15.173], [8.787, 6.193, 15.38], [6.042, 7.725, 16.065], [3.839, 9.114, 13.554], [2.026, 1.906, 15.413], [0.748, 2.314, 15.695]]}, "structure_after_r2SCAN": {"cell_angstrom": [10.5, 10.5, 29.0], "elements": "O Si O Si O O O O O O Si O Si O O O O Si O Si O O O Si O O Si O O O O Si Si Si O O Si O Si O O O O O O O Si Si Si O Si O Si Si O Si O O O O Si O Si Si O O O O O O Si O O Hf O O O O O O O Hf O O Hf O O Hf Hf Hf Hf O O O O O Hf O O O O O Hf O Hf Hf Hf O Hf O Hf Hf O O O Hf O Hf Hf O O O O Hf O O O O O O Hf O O Hf O O Hf O O Hf Hf O O O O O O Ca B O B O Ca Ca O O Ca B O O O O O O Ca O B Ca B O B", "tags": "100011000101101101011011100110011111000111001110001001111000010000000100112112122211122211122211212112212121122112112112212212222112221121122211111111111111111111111111111", "positions_angstrom": [[2.401, 2.204, 10.398], [8.499, 0.38, 6.26], [6.005, 5.307, 7.852], [9.253, 5.872, 6.795], [8.834, 0.141, 11.422], [6.928, 3.8, 9.787], [2.183, 1.842, 8.041], [8.112, 10.235, 7.703], [0.698, 2.908, 6.121], [6.366, 8.791, 8.843], [9.8, 2.844, 6.968], [10.366, 6.145, 10.2], [0.987, 2.085, 9.257], [5.594, 0.103, 7.234], [4.694, 1.958, 11.358], [6.867, 8.84, 11.372], [1.512, 9.627, 7.71], [6.509, 7.851, 10.144], [10.091, 1.973, 8.304], [9.278, 7.168, 9.621], [6.4, 0.392, 12.589], [7.318, 10.379, 5.248], [6.702, 0.595, 9.876], [5.864, 1.916, 12.493], [2.78, 5.648, 13.894], [7.854, 5.862, 5.963], [1.434, 7.113, 5.946], [0.717, 9.647, 12.031], [2.864, 8.49, 9.686], [1.994, 0.681, 5.68], [9.397, 4.352, 7.334], [2.369, 5.272, 12.423], [10.213, 9.988, 10.821], [3.678, 3.104, 10.756], [0.848, 4.796, 12.194], [5.071, 7.15, 10.413], [5.011, 2.874, 6.045], [5.503, 6.865, 5.745], [4.252, 7.87, 5.753], [7.768, 6.844, 10.159], [2.685, 6.487, 11.371], [0.607, 0.614, 10.034], [9.069, 6.907, 8.059], [4.816, 9.271, 5.037], [9.764, 8.692, 9.934], [4.321, 3.95, 9.548], [7.308, 4.135, 11.364], [2.5, 8.381, 8.101], [2.096, 2.129, 6.436], [8.59, 2.023, 6.238], [3.637, 7.666, 10.91], [5.71, 4.23, 5.464], [5.738, 3.947, 8.729], [10.388, 4.668, 10.88], [8.904, 4.39, 11.408], [7.246, 10.394, 11.283], [0.497, 3.572, 9.883], [1.685, 7.072, 7.565], [0.053, 6.23, 5.827], [9.991, 10.393, 5.954], [1.025, 9.971, 6.179], [6.303, 5.046, 12.163], [6.66, 10.376, 8.416], [6.28, 5.552, 6.251], [3.852, 8.416, 7.22], [5.303, 1.534, 5.163], [3.381, 3.003, 6.011], [5.571, 2.79, 7.59], [1.128, 8.597, 5.351], [5.274, 2.344, 13.931], [5.718, 0.02, 5.611], [2.946, 6.941, 5.26], [0.422, 2.833, 19.142], [7.68, 9.503, 18.072], [5.969, 9.496, 21.658], [4.127, 3.405, 16.039], [0.769, 5.584, 19.834], [5.967, 4.249, 21.659], [7.92, 2.825, 19.348], [7.72, 3.923, 23.47], [7.719, 9.174, 23.471], [4.217, 5.363, 21.952], [-0.032, 9.337, 15.74], [0.705, 0.311, 19.773], [9.439, 1.535, 19.413], [9.468, 9.497, 21.654], [0.726, 1.48, 23.417], [7.718, 10.612, 21.944], [0.9, 4.501, 18.134], [2.342, 1.716, 19.303], [7.539, 4.44, 18.208], [9.471, 1.522, 21.463], [4.22, 1.48, 23.417], [2.465, 4.25, 21.66], [4.441, 6.122, 16.064], [2.025, 0.65, 17.581], [4.22, 10.61, 21.945], [2.723, 3.456, 18.408], [0.716, 3.92, 23.478], [0.82, 8.111, 19.285], [6.144, 5.826, 17.887], [5.968, 6.773, 21.468], [2.468, 8.026, 23.049], [7.813, 5.575, 19.868], [2.468, 2.774, 23.044], [4.27, 4.791, 17.526], [9.469, 2.776, 23.045], [4.178, 5.653, 19.68], [0.503, 9.534, 17.847], [0.714, 9.174, 23.472], [0.718, 5.361, 21.952], [9.438, 6.932, 19.346], [8.021, 9.393, 15.86], [2.471, 1.527, 21.457], [7.702, 0.283, 19.826], [2.59, 7.073, 19.416], [4.214, 3.921, 23.473], [5.851, 7.216, 19.346], [3.69, 1.796, 15.075], [9.471, 4.246, 21.658], [7.711, 1.484, 23.415], [2.303, 5.934, 17.651], [0.724, 6.733, 23.421], [0.717, 10.613, 21.944], [7.718, 8.104, 19.652], [2.473, 6.776, 21.465], [2.467, 9.501, 21.662], [9.468, 6.772, 21.468], [7.72, 6.732, 23.423], [9.444, 0.452, 17.737], [6.077, 1.652, 19.187], [5.966, 1.523, 21.459], [4.22, 9.17, 23.471], [5.969, 8.024, 23.049], [8.255, 3.559, 16.432], [9.506, 5.399, 17.929], [9.469, 8.029, 23.047], [4.112, 8.242, 19.562], [2.426, 8.952, 17.06], [5.966, 2.775, 23.042], [7.72, 5.362, 21.95], [4.218, 6.73, 23.427], [5.695, 3.39, 18.303], [3.957, 10.736, 16.282], [6.037, 8.508, 17.766], [9.311, 5.207, 14.997], [3.376, 4.041, 12.034], [0.757, 10.591, 14.003], [2.916, 10.23, 16.971], [3.788, 8.871, 12.011], [9.208, 8.725, 15.564], [3.999, 8.501, 14.366], [2.643, 0.115, 11.084], [7.983, 1.282, 15.772], [7.217, 2.659, 12.103], [6.642, 0.764, 17.538], [2.555, 7.088, 15.511], [9.322, 4.175, 15.837], [9.236, 7.496, 14.965], [0.17, 3.637, 16.122], [3.164, 10.618, 13.503], [9.365, 8.281, 17.809], [7.136, 6.266, 14.879], [4.187, 0.959, 19.615], [5.178, 4.978, 14.098], [9.92, 1.808, 14.78], [8.452, 6.335, 14.924], [5.828, 7.936, 15.631], [3.685, 9.322, 13.377], [1.727, 2.137, 14.963], [0.443, 2.516, 15.263]]}, "run_times": ["melt and quench of 2 cells with the learned potential PET-MAD, 64 runs (171 atoms): 2,069 to 6,524 s each on 4 vCPUs (AMD EPYC, Intel Xeon).", "r²SCAN relaxation, 128 runs (171 atoms): 123 to 849 s each on 16 vCPUs (AMD EPYC, Intel Xeon).", "HSE06 single point, 4 runs (171 atoms): 473 to 707 s each on 16 vCPUs (AMD EPYC)."]}